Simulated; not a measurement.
{"formula": "Cs2HfF6", "space_group": "P-3m1", "property": "relaxed structure and ground state", "method": {"name": "vdW-DF2", "program": "VASP 6.6.1", "in_general": "The crystal is relaxed with density functional theory in VASP, a plane-wave PAW code, using vdW-DF2, a nonlocal van der Waals functional, with spin. DFT starts from a learned potential's guess (PET-MAD or PET-OMat) where that lies near the starting structure, and from the starting structure too where the guess goes far. A few collinear magnetic orders are tried wherever a moment survives, and the relaxation keeps the starting symmetry unless such an order lowers it. All this is at 0 K, for perfectly ordered crystals, without zero-point energy, spin–orbit coupling or a Hubbard U. VASP gives the energies, forces and stresses, and our own optimiser moves the atoms and the cell, with the stress corrected for the finite cutoff."}, "structure": {"cell": {"a": 6.508, "c": 5.066}, "sites": [["Cs", "2d", "1/3", "2/3", 0.3056], ["Hf", "1a", 0, 0, 0], ["F", "6i", 0.1514, 0.8486, 0.7771]], "relaxed_in": "vdW-DF2", "starting_structure": "a measured one from the Crystallography Open Database", "before_relaxation": {"space_group": "P-3m1", "cell": {"a": 6.39, "c": 5}, "sites": [["Cs", "2d", "1/3", "2/3", 0.308], ["Hf", "1a", 0, 0, 0], ["F", "6i", 0.16, 0.84, 0.802]]}}, "values": {"volume_Å3_per_atom": 20.65, "density_g_per_cm3": 4.99, "formation_energy_eV_per_atom": -3.741, "band_gap_eV": 7.03, "least_direct_gap_eV": 7.04, "magnetic_order": "none"}, "measured": ["Measured at an unlisted temperature: a = 6.390 Å and c = 5.000 Å (Bode and Teufer, Zeitschrift für anorganische und allgemeine Chemie 283, 18, 1956; COD 1534289). The relaxed volume is 5.1% larger. In the measured cell, the relaxed fractional coordinates put every atom within 0.16 Å of its measured place."], "notes_on_the_results": {"notes": ["Relaxed Cs₂HfF₆: space group P-3m1, 9 atoms in the primitive cell, 20.65 Å³ per atom, 4.99 g/cm³", "Neighbours: Cs has 12 F (3 at 3.15, 6 at 3.29 and 3 at 3.37 Å) [CsF₁₂ anticuboctahedron]. Hf has 6 F at 2.05 Å [HfF₆ octahedron]. F has 1 Hf at 2.05 Å and 4 Cs (1 at 3.15, 2 at 3.29 and 1 at 3.37 Å).", "DFT ends in this structure both from the starting structure and from a learned potential's guess.", "Formation energy: −3.741 eV per atom, from bcc Cs (space group Im-3m), hcp Hf (space group P6_3/mmc) and F₂ molecules.", "Magnetism: no moments survive from a start with parallel spins.", "Band gap (vdW-DF2): 7.03 eV, indirect, from a point near k = (0.03, 0.03, 0.25) to Γ. The least direct gap is 7.04 eV, at Γ. Here k is in the reciprocal axes of the conventional cell."]}, "run_times": {"this_calculation": ["VASP, vdW-DF2 single point, 3 runs (9 atoms): from 31 s (36 k-points, spin-polarised, light settings) to 68 s (150 k-points) on 16 vCPUs, summing to 2.4 min.", "The learned potential PET-OMat, finite-difference Hessian to precondition DFT's relaxation, 2 runs (9 atoms): 8 to 10 s each on 4 vCPUs (Intel Xeon).", "VASP, vdW-DF2 relaxation, 2 runs (9 atoms, 36 k-points, 4 steps): 2.4 to 3.2 min each on 16 vCPUs (Intel Xeon).", "VASP, vdW-DF2 single point with band energies (9 atoms, 60 k-points, bands at 73 k-points): 99 s on 16 vCPUs (Intel Xeon).", "Together these used 2.6 vCPU-hours."]}}